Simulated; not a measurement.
{"formula": "Fe3Ga", "space_group": "Fm-3m", "property": "relaxed structure and ground state", "method": {"name": "r²SCAN+D4", "program": "dft", "in_general": "The crystal is relaxed with density functional theory in a plane-wave PAW code, using r²SCAN+D4, with spin. That is r²SCAN, a meta-GGA functional, with the D4 correction for dispersion forces. DFT starts from a learned potential's guess (PET-MAD or PET-OMat) where that lies near the starting structure, and from the starting structure too where the guess goes far. A few collinear magnetic orders are tried wherever a moment survives, and the relaxation keeps the starting symmetry unless such an order lowers it. All this is at 0 K, for perfectly ordered crystals, without zero-point energy, spin–orbit coupling or a Hubbard U. D4 adds an attraction between pairs of atoms, whose strength goes by their elements, their numbers of neighbours and their estimated charges, and a term for triples. For many elements the pairs' strength can change abruptly with the number of neighbours, which put steps of up to 40 meV per atom in the energies of their measured crystals as we scaled the cells. Such steps turned up with Be, Na, Mg, K, Ca, Cr, Mn, Fe, Co, Ni, Rb, Sr, Tc, Ru, Pd, In, Sn, Cs, Ba, Eu, Re, Os, Tl and Pb, though seldom with some of them. Smaller ones, of up to about 7 meV per atom, also turned up with some of the other elements, most often Mo and W.", "caveats": ["In our tests, without D4, r²SCAN made most magnetic metals' net moments too large, a few by over half. A weak moment can be several times too large, and even a large one may not be real.", "r²SCAN puts the magnetic metals Cr, Fe and Co too low in energy beside many of their compounds, so one that has been made can seem unstable, most of all where that element is among its competing phases. In our tests, the formation energies of CoSb, Co₂P, Zr₂Co, HfCo₂, FeGe, FeSi and Cr₃Si lay about 0.1 to 0.2 eV per atom above measured ones, but those of Pt's alloys with Cr or Fe (CrPt₃, FePt, FePt₃ and Fe₃Pt) lay about as far below.", "Fe–Ga crystals of this composition are usually body-centred cubic, and only partly ordered. This is their fully ordered form, in Fm-3m, with the same cubic axes."]}, "notes": ["r²SCAN puts the magnetic metals Cr, Fe and Co too low in energy beside many of their compounds, so one that has been made can seem unstable, most of all where that element is among its competing phases. In our tests, the formation energies of CoSb, Co₂P, Zr₂Co, HfCo₂, FeGe, FeSi and Cr₃Si lay about 0.1 to 0.2 eV per atom above measured ones, but those of Pt's alloys with Cr or Fe (CrPt₃, FePt, FePt₃ and Fe₃Pt) lay about as far below.", "In our tests, without D4, r²SCAN made most magnetic metals' net moments too large, a few by over half. A weak moment can be several times too large, and even a large one may not be real.", "The dispersion term of r²SCAN+D4 can change abruptly with an atom's number of neighbours. As we scaled measured crystals' cells, this put steps of up to 39 meV per atom in the energies of some with Fe. We didn't check this crystal or its elements' references for such a step. One could make its cell and energy wrong."], "values": {"volume_Å3_per_atom": 12.04, "density_g_per_cm3": 8.18, "formation_energy_eV_per_atom": -0.073, "band_gap_eV": 0.0, "magnetic_order": "ferromagnetic", "net_spin_moment_μB_per_formula_unit": 7.61, "largest_atomic_spin_moment_μB": 2.69}, "structure": {"cell": {"a": 5.775}, "sites": [["Fe", "4a", 0, 0, 0], ["Fe", "8c", 0.25, 0.25, 0.25], ["Ga", "4b", 0.5, 0.5, 0.5]], "relaxed_in": "r²SCAN+D4", "starting_structure": "a calculated one from the Materials Project", "before_relaxation": {"space_group": "Fm-3m", "cell": {"a": 5.783}, "sites": [["Fe", "4a", 0, 0, 0], ["Fe", "8c", 0.25, 0.25, 0.25], ["Ga", "4b", 0.5, 0.5, 0.5]]}}, "notes_on_the_results": {"notes": ["Relaxed Fe₃Ga: space group Fm-3m, 4 atoms in the primitive cell, 12.04 Å³ per atom, 8.18 g/cm³", "Neighbours: Fe1 has 8 Fe at 2.50 Å and 6 Ga at 2.89 Å. Fe2 has 10 Fe (4 at 2.50 and 6 at 2.89 Å) and 4 Ga at 2.50 Å. Ga has 14 Fe (8 at 2.50 and 6 at 2.89 Å).", "Formation energy: −0.073 eV per atom, from ferromagnetic bcc Fe (space group Im-3m) and α-Ga (space group Cmce).", "Magnetism: ferromagnetic, with a net moment of 7.61 μB per formula unit (μ₀M = 1.842 T). The moments within atomic spheres, whose radii are about 0.4 of each atom's shortest bond and so grow with it, are Fe1 2.65, Fe2 2.69, Ga −0.08 μB.", "This is the lowest state found from nine collinear starts. On the structure relaxed from parallel spins, rougher runs with fewer k-points give the states these energies in meV per Fe, by the share of pairs that are opposed: parallel, 0; 1/4 of Fe1–Fe2 at 2.50 Å and 1/3 of Fe2–Fe2 at 2.89 Å, +100; 1/4 of Fe1–Fe2 at 2.50 Å and half of Fe2–Fe2 at 2.89 Å, +128; all of Fe1–Fe2 at 2.50 Å and none of Fe2–Fe2 at 2.89 Å, +424. With each relaxed and with the full k-points, the best other state of this shape lies 113 meV per Fe higher. One opposed order ends in a cell of another shape, which differs from this one by a strain of up to 12%, and lies 58 meV per Fe above this state. That isn't a coupling of the spins, and isn't counted as one. An order that turns over less often, as with two layers up and two down, or unevenly, as with one spin in four, lies closer to parallel spins, at +58 meV per Fe with the full k-points, but isn't counted as the best other state. The list leaves out further states, from +140 up.", "Band gap (r²SCAN+D4): none, so it is a metal. The density of states at the Fermi level, averaged over about 0.1 eV, is 1.18 per eV per atom. Its spin polarisation is 72%, in favour of the minority spin."]}, "run_times": {"this_calculation": ["r²SCAN+D4 single point, 12 runs: from 5 s (4 atoms, 9×9×9 k-mesh, light settings) to 28 s (8 atoms, 864 k-points, spin-polarised) on 4 vCPUs (Intel Xeon), summing to 2.5 min.", "r²SCAN+D4 single point, 2 runs (16 atoms, spin-polarised): 17 s (216 k-points, light settings) and 27 s (480 k-points) on 16 vCPUs (Intel Xeon).", "r²SCAN+D4 relaxation (4 atoms, 9×9×9 k-mesh, spin-polarised, 6 steps): 12 s on 4 vCPUs (Intel Xeon).", "r²SCAN+D4 relaxation, 6 runs (spin-polarised): from 6 s (8 atoms, 500 k-points, 8 steps) to 28 s (16 atoms, 210 k-points, 11 steps) on 16 vCPUs (AMD EPYC), summing to 79 s.", "r²SCAN+D4 single point with band energies (4 atoms, 16×16×16 k-mesh, bands at 145 k-points, spin-polarised): 13 s on 4 vCPUs (Intel Xeon).", "Together these used 45 vCPU-minutes."]}}